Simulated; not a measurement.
{"formula": "La5N4F", "space_group": "Immm", "property": "plasma frequency and Fermi velocity", "method": {"name": "r²SCAN", "program": "The DFT code and BoltzTraP2 26.3.1", "known_error": "In our tests on 28 metals, its plasma frequencies missed the measured ones by 13% in the median and were mostly too high, most of all in the magnets Fe and FeSn, at 1.7 and 2.6 times the measured."}, "notes": ["BoltzTraP2 interpolated the bands from 3591 irreducible k-points. The sums over the Fermi surface are at 300 K, without spin–orbit coupling. The plasma frequency is Drude's, unscreened. All electrons are taken to have one mean free path λ, which isn't calculated. Correlations that make electrons heavier are left out."], "values": {"plasma_frequency_eV": 3.81, "rms_fermi_velocity_1e5_m_per_s": 6.22, "resistivity_times_mean_free_path_1e-16_ohm_m2": 21.5, "lowest_plasma_frequency_eV": 2.99, "highest_plasma_frequency_eV": 4.33, "resistivity_times_mean_free_path_along_best_axis_1e-16_ohm_m2": 17.6, "resistivity_times_mean_free_path_along_worst_axis_1e-16_ohm_m2": 33.4}, "structure": {"cell": {"a": 3.715, "b": 5.285, "c": 18.766}, "sites": [["La", "2a", 0, 0, 0], ["La", "4i", 0, 0, 0.1996], ["La", "4i", 0, 0, 0.3907], ["N", "4j", 0.5, 0, 0.0961], ["N", "4j", 0.5, 0, 0.3052], ["F", "2d", 0.5, 0, 0.5]], "relaxed_in": "r²SCAN", "starting_structure": "a calculated one from the Alexandria database"}, "ground_state": {"method": "r²SCAN", "program": "dft", "energy_above_hull_meV_per_atom": 30, "magnetic_order": "none"}, "notes_on_the_results": {"notes": ["The plasma frequency is 4.33 eV along b, 4.00 along a and 2.99 along c, with a root mean square of 3.81. On their own k-mesh, these sums have 0.27 states per eV and atom at the Fermi level.", "The resistivity times λ is 17.6 × 10⁻¹⁶ Ω m² along b, 19.1 along a and 33.4 along c, with a harmonic mean of 21.5."]}, "run_times": {"this_property": ["r²SCAN single point with band energies, 10 runs (10 atoms, 288 k-points): from 11 s (bands at 76 k-points) to 41 s (bands at 1,796 k-points) on 16 vCPUs (AMD EPYC), summing to 3.8 min.", "BoltzTraP2, band interpolation and Boltzmann transport, 4 runs (10 atoms, 4 bands): from 6 s (76 irreducible k-points) to 18 s (1,296 irreducible k-points) on 4 vCPUs (AMD EPYC), summing to 40 s.", "BoltzTraP2, band interpolation and Boltzmann transport (10 atoms, 4 bands, 3,591 irreducible k-points): 36 s on 32 vCPUs (Intel Xeon).", "Together these used 83 vCPU-minutes."]}}